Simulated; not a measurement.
{"formula": "La4NiZn", "space_group": "F-43m", "property": "electric field gradients and quadrupole couplings", "method": {"name": "r²SCAN", "program": "our DFT code", "known_error": "In our tests on 74 crystals, 83 quadrupole couplings of various elements lay typically 10% from the measured ones, and within 25% four times in five, though small ones can be far off."}, "notes": ["The gradients are for atoms at rest. Vzz is the tensor's principal value of largest size. A coupling is the size of eQVzz/h, for the isotope's tabulated quadrupole moment Q (Stone, IAEA, INDC(NDS)-0833, 2021). A site's number counts its element's sites in the structure's order.", "The gradient at Ni is less sure than the known error says. In our repeats of gradients over 0.3 × 10²¹ V/m² that passed our other checks, our DFT code's and VASP's sizes differed by over a quarter at 17 of 48 sites of Ni and 12 of 44 of Ir, against 4% of all others."], "caution": "Some of these results are doubtful; see the notes after them.", "structure": {"cell": {"a": 13.93}, "sites": [["La", "16e", 0.0991, 0.0991, 0.0991], ["La", "24f", 0.3119, 0, 0], ["La", "24g", 0.5529, 0.25, 0.25], ["Ni", "16e", 0.8916, 0.8916, 0.8916], ["Zn", "16e", 0.3238, 0.3238, 0.3238]], "relaxed_in": "r²SCAN", "starting_structure": "a guess, made by putting other elements into a known structure and scaling its cell"}, "values": {"sites": {"La1": {"Vzz_1e21_V_per_m2": -12.9, "asymmetry": 0.0, "Vzz_axis": "along ⟨111⟩", "isotope": "139La", "quadrupole_coupling_size_MHz": 64.5, "highest_NQR_line_MHz": 13.8}, "La2": {"Vzz_1e21_V_per_m2": -3.96, "asymmetry": 0.17, "Vzz_axis": "along ⟨110⟩ (towards a neighbouring Zn)", "isotope": "139La", "quadrupole_coupling_size_MHz": 19.7, "highest_NQR_line_MHz": 4.21}, "La3": {"Vzz_1e21_V_per_m2": 6.37, "asymmetry": 0.1, "Vzz_axis": "along ⟨110⟩", "isotope": "139La", "quadrupole_coupling_size_MHz": 31.7, "highest_NQR_line_MHz": 6.79}, "Ni": {"Vzz_1e21_V_per_m2": 6.94, "asymmetry": 0.0, "isotope": "61Ni", "quadrupole_coupling_size_MHz": 27.2, "highest_NQR_line_MHz": 13.6}, "Zn": {"Vzz_1e21_V_per_m2": 0.37, "asymmetry": 0.0, "isotope": "67Zn", "quadrupole_coupling_size_MHz": 1.11, "highest_NQR_line_MHz": 0.332}}}, "ground_state": {"method": "r²SCAN", "program": "our DFT code", "energy_above_hull_meV_per_atom": 22, "magnetic_order": "none"}, "notes_on_the_results": {"notes": ["At Ni and Zn, a coarser mesh of k-points may change the gradient by up to a quarter, or by 0.04 × 10²¹ V/m² where it is small."]}, "run_times": {"this_property": ["Our DFT code, r²SCAN single point with electric field gradients (24 atoms, 7×7×7 k-mesh): 42 s on 16 vCPUs (Intel Xeon).", "Our DFT code, r²SCAN single point with electric field gradients (24 atoms, 5×5×5 k-mesh): 1.9 min on 4 vCPUs (Intel Xeon).", "Together these used 19 vCPU-minutes."]}}